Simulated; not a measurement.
{"formula": "BaSnGe3O9", "space_group": "P-6c2", "property": "electronic permittivity and Born charges", "method": {"name": "HSE06 perturbation theory, with the ions held, on the structure from r²SCAN", "program": "dft", "known_error": "In our tests of HSE06 on 19 crystals without moments, the electronic permittivity was typically 2% from the measured one, and at worst 35% too low."}, "notes": ["The indices and the reflectance, at normal incidence, hold well below the gap and above the vibrations, and the polarisability is by Clausius and Mossotti's relation. A single permittivity is a mean over directions, and the single index and the reflectance follow from the mean electronic permittivity. The principal indices are listed lowest first, and the birefringence is their spread.", "Tensors have x along a and y in the plane of a and b, and a Born tensor is that of the atom at its site's listed position, with a row for each direction of the field. An element's sites are numbered in the structure's order.", "The structure's stability wasn't tested in HSE06.", "The values leave out spin–orbit coupling.", "The remaining notes are on the crystal's structure and ground state.", "The gap in r²SCAN is typically 20 to 30% too narrow, by our tests."], "structure": {"cell": {"a": 6.927, "c": 10.302}, "sites": [["Ba", "2a", 0, 0, 0], ["Sn", "2c", "1/3", "2/3", 0], ["Ge", "6k", 0.4453, 0.0389, 0.25], ["O", "6k", 0.3979, 0.268, 0.25], ["O", "12l", 0.0989, 0.4092, 0.1091]], "relaxed_in": "r²SCAN", "starting_structure": "a measured one from the Crystallography Open Database"}, "values": {"electronic_permittivity": 2.92, "refractive_index": 1.71, "principal_refractive_indices": [1.705, 1.71, 1.71], "birefringence": 0.005, "reflectance_below_the_gap": 0.068, "electronic_polarisability_Å3_per_formula_unit": 19.9, "electronic_permittivity_tensor": [[2.92, 0, 0], [0, 2.92, 0], [0, 0, 2.91]], "born_charges_e": [{"site": "Ba", "mean": 2.74, "tensor": [[2.94, 0, 0], [0, 2.94, 0], [0, 0, 2.33]]}, {"site": "Sn", "mean": 4.23, "tensor": [[4.0, 0, 0], [0, 4.0, 0], [0, 0, 4.7]]}, {"site": "Ge", "mean": 3.31, "tensor": [[3.0, 0.04, 0], [0.3, 3.72, 0], [0, 0, 3.21]]}, {"site": "O1", "mean": -1.81, "tensor": [[-1.45, 0.41, 0], [0.39, -2.87, 0], [0, 0, -1.1]]}, {"site": "O2", "mean": -1.91, "tensor": [[-1.7, -0.22, 0.69], [-0.24, -1.81, 0.28], [0.63, 0.21, -2.23]]}]}, "ground_state": {"method": "r²SCAN", "program": "dft", "energy_above_hull_meV_per_atom": 7, "magnetic_order": "none"}, "run_times": {"this_property": ["HSE06 single point (28 atoms, 18 k-points): 36 s on 16 vCPUs (AMD EPYC).", "HSE06 DFPT permittivity and Born charges with their ground state (28 atoms, 18 k-points): 5.2 min on 32 vCPUs (AMD EPYC).", "Together these used 2.9 vCPU-hours."]}}